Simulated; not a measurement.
{"formula": "Nb6O", "space_group": "C2/m", "property": "optical response and colour of a metal", "method": {"name": "r²SCAN", "program": "dft", "known_error": "In our tests on 21 metals, its reflectance near 633 nm missed the measured one by 4 percentage points in the median, but by 19 to 28 in copper, TiN and AuAl₂, and in an earlier test by 38 in VN."}, "notes": ["The spectrum is that of independent particles, without local fields or spin–orbit coupling. The free electrons' damping isn't calculated, but taken as 0.1 eV. The transitions between bands are smeared by 0.1 eV, and their lifetimes, which would smooth peaks and dips, are left out.", "A reflectance is a flat surface's at normal incidence, and the colour is that of its mirror reflection in daylight. They and ε are means over polarisations. The film is free-standing and has that mean ε, and the sunlight is AM1.5G. The sphere is far smaller than the wavelength, and a value for a range is a mean over photon energy.", "The lowest plasmon is taken as the first energy at which ε₁ rises through zero with an ε₂ under 2, or under 5 if that zero is sharp. The strongest peak of energy loss can lie far higher. Over 8 eV ε₁ often grazes zero, so the plasmon can be many eV wide, and another zero could have counted. Its energy hasn't been tested against measurement."], "structure": {"cell": {"a": 4.896, "b": 9.68, "c": 4.883, "beta": 96.1}, "sites": [["Nb", "4i", 0.2865, 0, 0.7164], ["Nb", "8j", 0.2416, 0.1653, 0.2432], ["O", "2a", 0, 0, 0]], "relaxed_in": "r²SCAN", "starting_structure": "a guess, made by putting other elements into another crystal's structure, and relaxing or resizing it with learned potentials"}, "values": {"unscreened_plasma_energy_of_free_electrons_eV": 3.84, "least_unscreened_plasma_energy_over_polarisations_eV": 3.22, "polarisation_of_plasmon_and_onset": "in the direction in which the crystal conducts best", "lowest_plasmon_eV": 10.1, "interband_onset_eV": null, "reflectance_percent": {"450 nm": 54, "550 nm": 56, "633 nm": 60, "650 nm": 60}, "permittivity_at_633_nm": {"ε1": -1.6, "ε2": 27}, "interband_ε2": {"0.5 eV": 71, "0.75 eV": 58, "1 eV": 51, "1.25 eV": 45, "1.5 eV": 38, "2 eV": 27, "3 eV": 20, "5 eV": 13}, "plasmonic_quality_−ε1/ε2_at_633_nm": 0.06, "colour_CIELAB": {"L*": 80, "a*": 2, "b*": 3, "C*": 3}, "sunlight_absorbed_by_an_opaque_piece_percent": 38, "daylight_through_a_10_nm_film_percent": 18, "width_of_hyperbolic_range_eV": 0.0, "absorption_of_a_small_sphere_in_water_um2_per_um3": {"400 to 700 nm": 11, "700 to 1350 nm": 3.6}, "mean_interband_ε2_from_800_to_2500_nm": 51}, "ground_state": {"method": "r²SCAN", "program": "dft", "energy_above_hull_meV_per_atom": 12, "magnetic_order": "none"}, "notes_on_the_results": {"notes": ["The free electrons' plasma energy is 3.84 eV (4.6 at 44° from c, 3.6 along b and 3.2 at 38° from a). The plasmon is given for light polarised in the direction in which the crystal conducts best. That polarisation's ε₁ first rises through zero at 2.20 eV, but with an ε₂ of 21 that is too damped to count as a plasmon. The lowest zero that is sharp, or has little loss, is the plasmon at 10.10 eV.", "For light polarised in the direction in which the crystal conducts best, the ε₂ of the transitions between bands is already over 1 at 0.3 eV, the lowest energy that is looked at, so no onset is given. A clear window, in which it stays under 1 just above the plasmon, is looked for only where the plasmon lies under 5 eV.", "At 633 nm, by axis, ε is −6.0 + 26i along b, −2.8 + 26i at 44° from a and 4.0 + 30i at 37° from c. Depending on the polarisation, the reflectance runs from 58 to 62%, a contrast of 4 points.", "The absorption of a small sphere of it in water has no strong, clear peak between 0.5 and 5 eV, but rises to 36 μm² per μm³ by 5 eV. The sphere's plasmon needs ε₁ near −3.5 and a small ε₂.", "From 0.44 eV to 3.26 eV, ε₁ is negative for one polarisation and positive for another, and that is the widest of several such stretches. But to count as hyperbolic it has to be larger in size than ε₂ in both, and no such range is 0.05 eV wide. Within that stretch it comes nearest at 0.80 eV, where ε is −15 + 52i at 42° from c and 15 + 55i at 36° from a."]}, "run_times": {"this_property": ["r²SCAN single point with independent-particle optics (7 atoms, 525 k-points, 65 empty bands): 26 min on 4 vCPUs (AMD EPYC)."]}}